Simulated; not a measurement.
{"material": "amorphous Sc₀.₇Si₀.₃O₁.₆₅ on GaN", "family": "amorphous insulators on GaN and silicon carbide", "design": {"channel": "GaN", "host": "Sc", "guest": "Si", "share": 0.3, "nitrogen": 0}, "what": "one cell of amorphous Sc₀.₇Si₀.₃O₁.₆₅", "formula": "Sc28O66Si12", "method": "Quenched from the melt with the learned potential PET-MAD, which also gave the vibrations, and relaxed with its cell in r²SCAN (our DFT code). The gap with vibrations is from one snapshot, so its difference from the gap at rest is noisy. A gap is at Γ. It passes over one filled level for every 20 anions, and up to as many empty ones that are spread over fewer than ten atoms. The number of empty levels that are passed over is 2 in r²SCAN, 1 in HSE06, and in dielectric-dependent PBE0 1 at rest and 0 in the snapshot. So those four gaps may not all end on the same level. With no empty level passed over in each, and the same filled ones, the gaps would be 4.41, 5.70, 6.87 and 6.88 eV. Our DFT code is version 0.2.0, and VASP is version 6.6.1, in our patched build r10. PET-MAD gives forces in two ways, as the gradient of its energy and by a quicker direct prediction, which needn't agree with it. This cell was quenched with the gradient, and the glasses in the method's own check against measurements with the direct forces. The optical permittivity is from r²SCAN in VASP.", "check_against_measurements": {"summary": "Barriers for holes were compared with 18 photoemission values from three groups, mostly of simple oxides on GaN. A change of insulator within one group's values was 0.63 eV off, against 1.03 eV for predicting no change, but among the metal oxides alone it was hardly better than predicting no change. Barriers for electrons failed the same check (1.6 eV off, no better than no change), and oxynitrides, the interface's own dipole and the other properties are unchecked.", "properties": {"barrier for holes": {"bar": "missed, with an error in a change of 0.63 eV, where 0.5 was allowed and predicting no change gives 1.03", "least_change_taken_as_resolved": "0.65 eV"}}, "failed": {"barrier for electrons": "an error in a change of 1.63 eV, against a bar of 0.50 and 1.60 for predicting no change"}}, "known_limit": "Against 12 measured cases on GaN and SiC, ten of this method's conduction edges were within about 0.8 eV, as often high as low. MgO's was about 3 eV too low, and that of an oxide of Al and Ti 1.5 eV too high. So a change in the barrier for electrons between insulators was no better than predicting none.", "caveats": ["By our own rule, a cell is partly crystallised if its cations' strongest Bragg peak is over half a perfect crystal's. Glassy ones have 0.15 to 0.4 of it, and some lie between.", "The hybrid's gaps of these glasses can miss those of real films by about 2 eV either way. Silica's is 9.9 eV against a measured 8.9 (Afanas'ev and Stesmans, 2000), and MgO's barriers on GaN are 2.3 eV for holes and 0.1 for electrons, against a measured 1.2 and 2.8 (Supardan and colleagues, 2019)."], "quench_ps": 14.1, "partly_crystallised": false, "density_g_cm3": 3.296, "optical_permittivity_zz": 3.465, "gap_ev": {"r2scan": 4.742, "hse06": 6.026, "dielectric_dependent_pbe0": 7.195, "dielectric_dependent_pbe0_with_vibrations": 6.878}, "cations": {"Sc": {"anions_around": 5.964, "median_bond_angstrom": 2.116}, "Si": {"anions_around": 4.083, "median_bond_angstrom": 1.631}}, "largest_force_left_ev_angstrom": 0.052, "structure_from_learned_potential": {"lattice_angstrom": [[11.035, 0.0, 0.0], [0.0, 11.035, 0.0], [0.0, 0.0, 11.035]], "sites_fractional": [["O", 0.1881, 0.4728, 0.8626], ["O", 0.7734, 0.4061, 0.1132], ["O", 0.51, 0.9214, 0.5592], ["O", 0.5442, 0.2696, 0.754], ["O", 0.013, 0.9914, 0.0804], ["O", 0.2614, 0.866, 0.4832], ["Si", 0.6025, 0.8682, 0.8189], ["Si", 0.1241, 0.5269, 0.9844], ["Sc", 0.1081, 0.7587, 0.3909], ["O", 0.4441, 0.5215, 0.1578], ["Sc", 0.669, 0.399, 0.445], ["O", 0.8252, 0.174, 0.8222], ["O", 0.596, 0.8306, 0.3157], ["Si", 0.9492, 0.6478, 0.6418], ["Si", 0.4404, 0.3503, 0.8249], ["O", 0.2956, 0.6256, 0.631], ["Sc", 0.2563, 0.5778, 0.2517], ["Si", 0.4504, 0.0798, 0.2132], ["O", 0.6341, 0.658, 0.1148], ["O", 0.2663, 0.3902, 0.2921], ["Sc", 0.9638, 0.0552, 0.2505], ["Sc", 0.227, 0.2265, 0.6249], ["Sc", 0.111, 0.2859, 0.3202], ["O", 0.8977, 0.1991, 0.1348], ["O", 0.1424, 0.1204, 0.2467], ["O", 0.6657, 0.5659, 0.8842], ["Sc", 0.3397, 0.8839, 0.9348], ["O", 0.9382, 0.9872, 0.8294], ["O", 0.7978, 0.325, 0.5551], ["O", 0.7562, 0.2796, 0.3205], ["Sc", 0.8166, 0.5248, 0.9952], ["O", 0.3104, 0.2692, 0.8089], ["O", 0.2263, 0.8415, 0.7762], ["O", 0.7303, 0.8151, 0.5365], ["Si", 0.6789, 0.9384, 0.2637], ["O", 0.4329, 0.4894, 0.7784], ["Sc", 0.0577, 0.7953, 0.0761], ["O", 0.8278, 0.4386, 0.7968], ["O", 0.8533, 0.7068, 0.033], ["Sc", 0.7274, 0.2966, 0.7165], ["O", 0.722, 0.5439, 0.3488], ["O", 0.2247, 0.0575, 0.9017], ["O", 0.6482, 0.4946, 0.6445], ["Si", 0.8443, 0.32, 0.2077], ["Sc", 0.2105, 0.0459, 0.0962], ["Sc", 0.3304, 0.9346, 0.6504], ["Sc", 0.5012, 0.5735, 0.9864], ["O", 0.3255, 0.3914, 0.5668], ["O", 0.9603, 0.3984, 0.2672], ["O", 0.7214, 0.1225, 0.6355], ["Si", 0.2164, 0.2041, 0.9045], ["O", 0.2313, 0.2125, 0.4449], ["Sc", 0.4518, 0.5358, 0.5961], ["Sc", 0.54, 0.1219, 0.6093], ["O", 0.1162, 0.6715, 0.956], ["O", 0.7506, 0.8843, 0.1461], ["O", 0.5942, 0.0521, 0.2286], ["O", 0.4985, 0.4706, 0.415], ["O", 0.7911, 0.9971, 0.3474], ["O", 0.7131, 0.9525, 0.779], ["O", 0.1465, 0.5775, 0.4096], ["O", 0.8266, 0.6605, 0.7245], ["Sc", 0.0592, 0.9279, 0.7079], ["Sc", 0.5524, 0.6159, 0.2893], ["O", 0.9277, 0.5513, 0.5359], ["O", 0.4717, 0.9366, 0.8122], ["O", 0.2072, 0.491, 0.0964], ["O", 0.6352, 0.8168, 0.9512], ["Si", 0.8204, 0.0449, 0.7343], ["O", 0.9992, 0.7817, 0.5985], ["Sc", 0.4225, 0.8415, 0.3921], ["Si", 0.731, 0.5506, 0.7521], ["O", 0.9261, 0.7348, 0.3642], ["Si", 0.7205, 0.7662, 0.0616], ["O", 0.9762, 0.1768, 0.3931], ["O", 0.2382, 0.2378, 0.0444], ["O", 0.9891, 0.4687, 0.9774], ["O", 0.5167, 0.6958, 0.5034], ["Sc", 0.0227, 0.4051, 0.7905], ["O", 0.0914, 0.3486, 0.6366], ["O", 0.124, 0.7116, 0.2181], ["Sc", 0.9462, 0.122, 0.9581], ["O", 0.5893, 0.7566, 0.7205], ["Sc", 0.8788, 0.8752, 0.4716], ["O", 0.3834, 0.7007, 0.9258], ["O", 0.38, 0.6989, 0.3009], ["O", 0.3986, 0.0285, 0.0855], ["O", 0.0613, 0.5872, 0.7165], ["O", 0.4316, 0.2253, 0.2317], ["Sc", 0.3567, 0.359, 0.1242], ["Sc", 0.1724, 0.5045, 0.5706], ["Sc", 0.8166, 0.1709, 0.4681], ["Sc", 0.8995, 0.56, 0.3615], ["O", 0.0453, 0.9356, 0.3721], ["Sc", 0.2511, 0.6488, 0.8039], ["O", 0.1584, 0.0403, 0.6144], ["O", 0.3708, 0.0097, 0.3203], ["O", 0.074, 0.2343, 0.8707], ["O", 0.2184, 0.8709, 0.0642], ["O", 0.9035, 0.0097, 0.61], ["Si", 0.5947, 0.7962, 0.5766], ["Sc", 0.1957, 0.0334, 0.4178], ["O", 0.3694, 0.1074, 0.6317], ["Sc", 0.3951, 0.3137, 0.4077], ["O", 0.5545, 0.2398, 0.48], ["O", 0.4622, 0.374, 0.9689]]}, "structure_after_r2scan": {"lattice_angstrom": [[10.886, -0.046, -0.161], [-0.046, 10.945, -0.026], [-0.161, -0.026, 11.215]], "sites_fractional": [["O", 0.191, 0.4674, 0.867], ["O", 0.7668, 0.4041, 0.1058], ["O", 0.5134, 0.9227, 0.5634], ["O", 0.5461, 0.2702, 0.7529], ["O", 0.0097, 0.99, 0.077], ["O", 0.2629, 0.8641, 0.4826], ["Si", 0.6031, 0.8788, 0.8199], ["Si", 0.1283, 0.5243, 0.9848], ["Sc", 0.1102, 0.7575, 0.3879], ["O", 0.4531, 0.5192, 0.1567], ["Sc", 0.6636, 0.396, 0.4296], ["O", 0.8301, 0.1871, 0.8132], ["O", 0.5973, 0.8237, 0.317], ["Si", 0.9528, 0.6509, 0.649], ["Si", 0.4421, 0.348, 0.8245], ["O", 0.2907, 0.6234, 0.6293], ["Sc", 0.2514, 0.5726, 0.2544], ["Si", 0.4508, 0.077, 0.2168], ["O", 0.6321, 0.6682, 0.1087], ["O", 0.2662, 0.3852, 0.287], ["Sc", 0.9595, 0.0483, 0.2466], ["Sc", 0.2261, 0.2249, 0.6236], ["Sc", 0.1079, 0.2831, 0.3119], ["O", 0.8939, 0.1973, 0.1331], ["O", 0.1414, 0.1153, 0.2445], ["O", 0.6687, 0.5742, 0.8864], ["Sc", 0.3363, 0.8799, 0.936], ["O", 0.9268, 0.9887, 0.8325], ["O", 0.7976, 0.3371, 0.5409], ["O", 0.7493, 0.2769, 0.3105], ["Sc", 0.8205, 0.5236, 0.9946], ["O", 0.3114, 0.2615, 0.8085], ["O", 0.2257, 0.8374, 0.7765], ["O", 0.7339, 0.8149, 0.5415], ["Si", 0.6808, 0.9335, 0.269], ["O", 0.4298, 0.4873, 0.7772], ["Sc", 0.0548, 0.7907, 0.0738], ["O", 0.8279, 0.4439, 0.7975], ["O", 0.858, 0.7085, 0.0365], ["Sc", 0.7272, 0.3093, 0.7015], ["O", 0.7226, 0.5441, 0.343], ["O", 0.2192, 0.0514, 0.8999], ["O", 0.6457, 0.4984, 0.6512], ["Si", 0.8382, 0.319, 0.202], ["Sc", 0.2077, 0.0441, 0.0949], ["Sc", 0.3276, 0.9323, 0.6511], ["Sc", 0.5029, 0.5709, 0.9861], ["O", 0.3214, 0.3901, 0.5648], ["O", 0.9555, 0.3985, 0.2641], ["O", 0.7306, 0.1352, 0.624], ["Si", 0.2167, 0.1997, 0.9037], ["O", 0.2227, 0.2135, 0.4446], ["Sc", 0.4493, 0.5337, 0.5955], ["Sc", 0.5441, 0.1185, 0.6123], ["O", 0.1173, 0.6689, 0.9559], ["O", 0.7582, 0.8841, 0.1558], ["O", 0.5959, 0.0473, 0.2317], ["O", 0.4935, 0.4716, 0.4136], ["O", 0.7917, 0.9951, 0.3549], ["O", 0.6954, 0.9785, 0.7673], ["O", 0.1364, 0.5693, 0.4052], ["O", 0.83, 0.6658, 0.728], ["Sc", 0.0596, 0.9331, 0.7198], ["Sc", 0.5548, 0.6182, 0.2825], ["O", 0.9355, 0.5539, 0.5424], ["O", 0.4659, 0.9359, 0.815], ["O", 0.2145, 0.4904, 0.0956], ["O", 0.6535, 0.8369, 0.9494], ["Si", 0.8204, 0.0556, 0.7303], ["O", 0.0034, 0.7852, 0.6083], ["Sc", 0.4244, 0.8379, 0.3971], ["Si", 0.7308, 0.5583, 0.7567], ["O", 0.9263, 0.7335, 0.3734], ["Si", 0.7259, 0.7725, 0.0614], ["O", 0.9737, 0.1757, 0.3843], ["O", 0.2427, 0.2338, 0.0416], ["O", 0.9917, 0.4633, 0.9798], ["O", 0.5146, 0.6972, 0.5128], ["Sc", 0.0222, 0.4007, 0.7935], ["O", 0.089, 0.3456, 0.6425], ["O", 0.1187, 0.7081, 0.2179], ["Sc", 0.9392, 0.1245, 0.9579], ["O", 0.5963, 0.7624, 0.7265], ["Sc", 0.8841, 0.8769, 0.4799], ["O", 0.3857, 0.6984, 0.9264], ["O", 0.3778, 0.6945, 0.3053], ["O", 0.3976, 0.0267, 0.0895], ["O", 0.0646, 0.5856, 0.7236], ["O", 0.4339, 0.2234, 0.236], ["Sc", 0.3632, 0.3565, 0.1245], ["Sc", 0.1619, 0.5025, 0.5697], ["Sc", 0.8161, 0.1757, 0.4602], ["Sc", 0.9045, 0.5575, 0.3685], ["O", 0.0455, 0.9346, 0.3719], ["Sc", 0.2514, 0.6428, 0.8011], ["O", 0.159, 0.0364, 0.6181], ["O", 0.3727, 0.0069, 0.3222], ["O", 0.0725, 0.2316, 0.8727], ["O", 0.2174, 0.8679, 0.064], ["O", 0.9076, 0.0125, 0.6158], ["Si", 0.5984, 0.7974, 0.5839], ["Sc", 0.1985, 0.0325, 0.4163], ["O", 0.3699, 0.1063, 0.6209], ["Sc", 0.3908, 0.3113, 0.41], ["O", 0.5539, 0.2389, 0.4827], ["O", 0.4646, 0.3722, 0.9671]]}, "run_times": ["r²SCAN and HSE06 on the channel's crystal in our DFT code (4 atoms): 11 s on 16 vCPUs (Intel Xeon).", "melt and quench of the insulator on the channel with PET-MAD, 10 runs (291 atoms): 1,056 to 1,921 s each on 16 vCPUs (AMD EPYC, Intel Xeon).", "r²SCAN relaxation of the stack in our DFT code, 10 runs (381 atoms): 415 to 1,038 s each on 16 vCPUs (AMD EPYC, Intel Xeon).", "melt, quench and vibrations of the glass with PET-MAD, on its energy's gradient, 6 runs (106 atoms): 4,862 to 5,026 s each on 4 vCPUs (AMD EPYC).", "r²SCAN relaxation of the glass in our DFT code, 6 runs (106 atoms): 108 to 220 s each on 16 vCPUs (AMD EPYC, Intel Xeon).", "levels of the glass in our DFT code, once with HSE06 and twice with dielectric-dependent PBE0, 6 runs (106 atoms): 182 to 493 s each on 16 vCPUs (AMD EPYC, Intel Xeon)."]}